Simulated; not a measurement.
{"series": "F going under C49-TiSi₂(021)", "what_changes": "the coverage", "about": "These values are gathered from the members' own records, and the series may have further members that aren't given here. A pair of members is compared in the methods that have both. The methods disagree on it if two put it in opposite orders, each by more than any stated margin, and it's otherwise too close to tell if one is within that margin. Signs are counted likewise. A percentage is null where the mean size is within the margin. Agreement between methods doesn't show that they're right.", "quantities": [{"quantity": "the shallow state's energy over that on the face, in eV", "methods_and_checks": ["Plane-wave PAW DFT in VASP 6.6.1, with its usual datasets at 450 eV. rev-vdW-DF2 made the structures, from the proposals of the learned potential PET-MAD. RPBE, BEEF-vdW and r²SCAN+rVV10 are single points on those, with all lengths scaled to each one's own lattice. The face is an ideal one, in a small cell with no other defect, and energies are electronic unless they say otherwise. The shallow zone is the first 2 to 3 Å under the face, and the deep one the next as many. The values are for one atom going under, while any others stay on the face. Our check against measurements, mostly quoted ones, had only lone atoms in pure metals, with no halogen and only two on a lattice site. It added the interstitials' zero-point energies. For the deepest H's energy against the enthalpy of solution in the bulk, in 14 cases (H), rev-vdW-DF2 was off by a mean 0.11 eV (24% of their mean size), and by 21% in the changes between them, which met our mark. The first figure is 42% in RPBE, 52% in BEEF-vdW and 23% in r²SCAN+rVV10. For the face's state against the deepest, beside the enthalpy of segregation, in 15 cases (C, S, Si and H), rev-vdW-DF2 was off by a mean 0.29 eV (23% of their mean size), and by 56% in the changes between them, which missed our mark. The first figure is 25% in RPBE, 25% in BEEF-vdW and 30% in r²SCAN+rVV10. Those on a lattice site were off by 0.70 eV (50%) and 0.75 eV (79%), against measurements that we had marked beforehand as weak. For the barriers against measured ones, most of which are of diffusion in the bulk and were set beside the inner hop's, in 15 cases (C, H, N and O), rev-vdW-DF2 was off by a mean 0.24 eV (18% of their mean size), and by 34% in the changes between them, which missed our mark. The first figure is 17% in RPBE, 19% in BEEF-vdW and 19% in r²SCAN+rVV10."], "members": [{"member": "1.2 on each nm²", "note": "The shallow state has one of the film's atoms 1.3 Å off its site, so its energy includes that rearrangement. The shallow state isn't the lowest that was found. A structure with one of the film's atoms moved by over 1.5 Å lies 0.36 eV lower, in rev-vdW-DF2 on the structures' mesh, and such structures weren't sought for themselves. The deep state isn't the lowest that was found. A structure with one of the film's atoms moved by over 1.5 Å lies 0.45 eV lower, in rev-vdW-DF2 on the structures' mesh, and such structures weren't sought for themselves. The top before the deep state isn't on PET-MAD's lowest route, which gave none in DFT, so it may be too high. Its highest saddle lay under one of the two states.", "rev-vdW-DF2": 2.9, "RPBE": 3.12, "BEEF-vdW": 3.14, "r²SCAN+rVV10": 3.07}, {"member": "4.9 on each nm²", "note": "The shallow state isn't the lowest that was found. A structure with one of the film's atoms moved by over 1.5 Å lies 1.21 eV lower, in rev-vdW-DF2 on the structures' mesh, and such structures weren't sought for themselves. The top before the shallow state is mainly a motion of other atoms than the one that goes in, so its prefactors are rough. The top before the deep state may be too high, as another route couldn't be settled in DFT. The search hadn't ended after 170 DFT calculations.", "rev-vdW-DF2": 3.78, "RPBE": 4.07, "BEEF-vdW": 4.06, "r²SCAN+rVV10": 3.95}, {"member": "9.8 on each nm²", "note": "The shallow state has one of the film's atoms 1.3 Å off its site, so its energy includes that rearrangement. The shallow state isn't the lowest that was found. A structure with one of the film's atoms moved by over 1.5 Å lies 0.12 eV lower, in rev-vdW-DF2 on the structures' mesh, and such structures weren't sought for themselves. The top before the deep state has a minimum on its inner side that lies 0.29 eV under that side's state, so the barrier from there is that much higher. The top before the deep state is mainly a motion of other atoms than the one that goes in, so its prefactors are rough.", "rev-vdW-DF2": 3.25, "RPBE": 3.23, "BEEF-vdW": 3.31, "r²SCAN+rVV10": 3.58}], "agreement": {"margin": 0.05, "all methods": {"on_each_member's_sign": {"agree": 3, "disagree": 0}, "on_each_pair's_order": {"agree": 3, "disagree": 0}}, "RPBE against rev-vdW-DF2": {"on_each_member's_sign": {"agree": 3, "disagree": 0}, "on_each_pair's_order": {"agree": 3, "disagree": 0}, "mean_difference": 0.163, "mean_absolute_difference_as_percent_of_the_mean_size": 5.3, "mean_absolute_difference_in_changes_between_members_as_percent_of_their_mean_size": 35.2}, "BEEF-vdW against rev-vdW-DF2": {"on_each_member's_sign": {"agree": 3, "disagree": 0}, "on_each_pair's_order": {"agree": 3, "disagree": 0}, "mean_difference": 0.193, "mean_absolute_difference_as_percent_of_the_mean_size": 5.8, "mean_absolute_difference_in_changes_between_members_as_percent_of_their_mean_size": 25.0}, "r²SCAN+rVV10 against rev-vdW-DF2": {"on_each_member's_sign": {"agree": 3, "disagree": 0}, "on_each_pair's_order": {"agree": 3, "disagree": 0}, "mean_difference": 0.223, "mean_absolute_difference_as_percent_of_the_mean_size": 6.7, "mean_absolute_difference_in_changes_between_members_as_percent_of_their_mean_size": 18.2}}}, {"quantity": "the deep state's energy over that on the face, in eV", "methods_and_checks": ["Plane-wave PAW DFT in VASP 6.6.1, with its usual datasets at 450 eV. rev-vdW-DF2 made the structures, from the proposals of the learned potential PET-MAD. RPBE, BEEF-vdW and r²SCAN+rVV10 are single points on those, with all lengths scaled to each one's own lattice. The face is an ideal one, in a small cell with no other defect, and energies are electronic unless they say otherwise. The shallow zone is the first 2 to 3 Å under the face, and the deep one the next as many. The values are for one atom going under, while any others stay on the face. Our check against measurements, mostly quoted ones, had only lone atoms in pure metals, with no halogen and only two on a lattice site. It added the interstitials' zero-point energies. For the deepest H's energy against the enthalpy of solution in the bulk, in 14 cases (H), rev-vdW-DF2 was off by a mean 0.11 eV (24% of their mean size), and by 21% in the changes between them, which met our mark. The first figure is 42% in RPBE, 52% in BEEF-vdW and 23% in r²SCAN+rVV10. For the face's state against the deepest, beside the enthalpy of segregation, in 15 cases (C, S, Si and H), rev-vdW-DF2 was off by a mean 0.29 eV (23% of their mean size), and by 56% in the changes between them, which missed our mark. The first figure is 25% in RPBE, 25% in BEEF-vdW and 30% in r²SCAN+rVV10. Those on a lattice site were off by 0.70 eV (50%) and 0.75 eV (79%), against measurements that we had marked beforehand as weak. For the barriers against measured ones, most of which are of diffusion in the bulk and were set beside the inner hop's, in 15 cases (C, H, N and O), rev-vdW-DF2 was off by a mean 0.24 eV (18% of their mean size), and by 34% in the changes between them, which missed our mark. The first figure is 17% in RPBE, 19% in BEEF-vdW and 19% in r²SCAN+rVV10."], "members": [{"member": "1.2 on each nm²", "note": "The shallow state has one of the film's atoms 1.3 Å off its site, so its energy includes that rearrangement. The shallow state isn't the lowest that was found. A structure with one of the film's atoms moved by over 1.5 Å lies 0.36 eV lower, in rev-vdW-DF2 on the structures' mesh, and such structures weren't sought for themselves. The deep state isn't the lowest that was found. A structure with one of the film's atoms moved by over 1.5 Å lies 0.45 eV lower, in rev-vdW-DF2 on the structures' mesh, and such structures weren't sought for themselves. The top before the deep state isn't on PET-MAD's lowest route, which gave none in DFT, so it may be too high. Its highest saddle lay under one of the two states.", "rev-vdW-DF2": 3.95, "RPBE": 4.13, "BEEF-vdW": 4.21, "r²SCAN+rVV10": 4.14}, {"member": "4.9 on each nm²", "note": "The shallow state isn't the lowest that was found. A structure with one of the film's atoms moved by over 1.5 Å lies 1.21 eV lower, in rev-vdW-DF2 on the structures' mesh, and such structures weren't sought for themselves. The top before the shallow state is mainly a motion of other atoms than the one that goes in, so its prefactors are rough. The top before the deep state may be too high, as another route couldn't be settled in DFT. The search hadn't ended after 170 DFT calculations.", "rev-vdW-DF2": 3.98, "RPBE": 4.23, "BEEF-vdW": 4.27, "r²SCAN+rVV10": 4.19}, {"member": "9.8 on each nm²", "note": "The shallow state has one of the film's atoms 1.3 Å off its site, so its energy includes that rearrangement. The shallow state isn't the lowest that was found. A structure with one of the film's atoms moved by over 1.5 Å lies 0.12 eV lower, in rev-vdW-DF2 on the structures' mesh, and such structures weren't sought for themselves. The top before the deep state has a minimum on its inner side that lies 0.29 eV under that side's state, so the barrier from there is that much higher. The top before the deep state is mainly a motion of other atoms than the one that goes in, so its prefactors are rough.", "rev-vdW-DF2": 3.41, "RPBE": 3.46, "BEEF-vdW": 3.54, "r²SCAN+rVV10": 3.66}], "agreement": {"margin": 0.05, "all methods": {"on_each_member's_sign": {"agree": 3, "disagree": 0}, "on_each_pair's_order": {"agree": 2, "disagree": 0, "too_close_to_tell": 1}}, "RPBE against rev-vdW-DF2": {"on_each_member's_sign": {"agree": 3, "disagree": 0}, "on_each_pair's_order": {"agree": 2, "disagree": 0, "too_close_to_tell": 1}, "mean_difference": 0.16, "mean_absolute_difference_as_percent_of_the_mean_size": 4.2, "mean_absolute_difference_in_changes_between_members_as_percent_of_their_mean_size": 35.1}, "BEEF-vdW against rev-vdW-DF2": {"on_each_member's_sign": {"agree": 3, "disagree": 0}, "on_each_pair's_order": {"agree": 2, "disagree": 0, "too_close_to_tell": 1}, "mean_difference": 0.227, "mean_absolute_difference_as_percent_of_the_mean_size": 6.0, "mean_absolute_difference_in_changes_between_members_as_percent_of_their_mean_size": 28.1}, "r²SCAN+rVV10 against rev-vdW-DF2": {"on_each_member's_sign": {"agree": 3, "disagree": 0}, "on_each_pair's_order": {"agree": 2, "disagree": 0, "too_close_to_tell": 1}, "mean_difference": 0.217, "mean_absolute_difference_as_percent_of_the_mean_size": 5.7, "mean_absolute_difference_in_changes_between_members_as_percent_of_their_mean_size": 10.5}}}, {"quantity": "the barrier from the face to the shallow state, in eV", "methods_and_checks": ["Plane-wave PAW DFT in VASP 6.6.1, with its usual datasets at 450 eV. rev-vdW-DF2 made the structures, from the proposals of the learned potential PET-MAD. RPBE, BEEF-vdW and r²SCAN+rVV10 are single points on those, with all lengths scaled to each one's own lattice. The face is an ideal one, in a small cell with no other defect, and energies are electronic unless they say otherwise. The shallow zone is the first 2 to 3 Å under the face, and the deep one the next as many. The values are for one atom going under, while any others stay on the face. Our check against measurements, mostly quoted ones, had only lone atoms in pure metals, with no halogen and only two on a lattice site. It added the interstitials' zero-point energies. For the deepest H's energy against the enthalpy of solution in the bulk, in 14 cases (H), rev-vdW-DF2 was off by a mean 0.11 eV (24% of their mean size), and by 21% in the changes between them, which met our mark. The first figure is 42% in RPBE, 52% in BEEF-vdW and 23% in r²SCAN+rVV10. For the face's state against the deepest, beside the enthalpy of segregation, in 15 cases (C, S, Si and H), rev-vdW-DF2 was off by a mean 0.29 eV (23% of their mean size), and by 56% in the changes between them, which missed our mark. The first figure is 25% in RPBE, 25% in BEEF-vdW and 30% in r²SCAN+rVV10. Those on a lattice site were off by 0.70 eV (50%) and 0.75 eV (79%), against measurements that we had marked beforehand as weak. For the barriers against measured ones, most of which are of diffusion in the bulk and were set beside the inner hop's, in 15 cases (C, H, N and O), rev-vdW-DF2 was off by a mean 0.24 eV (18% of their mean size), and by 34% in the changes between them, which missed our mark. The first figure is 17% in RPBE, 19% in BEEF-vdW and 19% in r²SCAN+rVV10."], "members": [{"member": "1.2 on each nm²", "note": "The shallow state has one of the film's atoms 1.3 Å off its site, so its energy includes that rearrangement. The shallow state isn't the lowest that was found. A structure with one of the film's atoms moved by over 1.5 Å lies 0.36 eV lower, in rev-vdW-DF2 on the structures' mesh, and such structures weren't sought for themselves. The deep state isn't the lowest that was found. A structure with one of the film's atoms moved by over 1.5 Å lies 0.45 eV lower, in rev-vdW-DF2 on the structures' mesh, and such structures weren't sought for themselves. The top before the deep state isn't on PET-MAD's lowest route, which gave none in DFT, so it may be too high. Its highest saddle lay under one of the two states.", "rev-vdW-DF2": 3.21, "RPBE": 3.33, "BEEF-vdW": 3.41, "r²SCAN+rVV10": 3.39}, {"member": "4.9 on each nm²", "note": "The shallow state isn't the lowest that was found. A structure with one of the film's atoms moved by over 1.5 Å lies 1.21 eV lower, in rev-vdW-DF2 on the structures' mesh, and such structures weren't sought for themselves. The top before the shallow state is mainly a motion of other atoms than the one that goes in, so its prefactors are rough. The top before the deep state may be too high, as another route couldn't be settled in DFT. The search hadn't ended after 170 DFT calculations.", "rev-vdW-DF2": 3.81, "RPBE": 4.07, "BEEF-vdW": 4.06, "r²SCAN+rVV10": 3.97}], "agreement": {"margin": 0.05, "all methods": {"on_each_member's_sign": {"agree": 2, "disagree": 0}, "on_each_pair's_order": {"agree": 1, "disagree": 0}}, "RPBE against rev-vdW-DF2": {"on_each_member's_sign": {"agree": 2, "disagree": 0}, "on_each_pair's_order": {"agree": 1, "disagree": 0}, "mean_difference": 0.19, "mean_absolute_difference_as_percent_of_the_mean_size": 5.4, "mean_absolute_difference_in_changes_between_members_as_percent_of_their_mean_size": 23.3}, "BEEF-vdW against rev-vdW-DF2": {"on_each_member's_sign": {"agree": 2, "disagree": 0}, "on_each_pair's_order": {"agree": 1, "disagree": 0}, "mean_difference": 0.225, "mean_absolute_difference_as_percent_of_the_mean_size": 6.4, "mean_absolute_difference_in_changes_between_members_as_percent_of_their_mean_size": 8.3}, "r²SCAN+rVV10 against rev-vdW-DF2": {"on_each_member's_sign": {"agree": 2, "disagree": 0}, "on_each_pair's_order": {"agree": 1, "disagree": 0}, "mean_difference": 0.17, "mean_absolute_difference_as_percent_of_the_mean_size": 4.8, "mean_absolute_difference_in_changes_between_members_as_percent_of_their_mean_size": 3.3}}}]}